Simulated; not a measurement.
{"material": "amorphous Co₄₅Fe₂₉B₂₁Ta₅", "nominal_atomic_percent": {"B": 21.0, "Co": 45.0, "Fe": 29.0, "Ta": 5.0}, "how_its_cells_were_made": "The learned potential PET-OMat-S 1.0 cooled 4 melts of about 100 atoms (starting temperature 2500 to 2800 K) at 68 to 78 K/ps, with its pressure corrected to DFT's, to 45% of their starting temperature, and then to 300 K in a few ps. VASP, in r²SCAN at one k-point, with collinear spin from a ferromagnetic start, then relaxed each glass's atoms and volume at 0 K. So fast a quench leaves more disorder than a real glass has, and the composition may really crystallise or unmix.", "cell": "Number 1 of 4. One cell's values scatter about the glass's.", "atoms_in_the_cell": {"B": 21, "Co": 44, "Fe": 29, "Ta": 5}, "structure": {"method": "A learned potential's quench, relaxed in r²SCAN by VASP.", "cubic_cell_side_angstrom": 10.077, "positions_angstrom": {"B": [[4.03, 7.47, 9.97], [7.12, 8.24, 7.25], [2.8, 5.31, 2.5], [7.28, 5.63, 5.16], [9.91, 8.84, 5.87], [9.66, 6.0, 7.88], [1.11, 3.88, 4.52], [8.08, 5.48, 7.03], [2.43, 7.35, 5.4], [5.14, 4.66, 7.27], [9.04, 9.43, 2.14], [0.47, 9.79, 8.95], [8.48, 6.47, 4.01], [8.0, 6.57, 0.64], [1.82, 1.04, 5.36], [2.46, 0.26, 0.79], [4.19, 6.01, 3.36], [0.92, 8.68, 2.88], [5.02, 2.76, 4.58], [6.67, 3.21, 9.94], [4.87, 0.08, 2.4]], "Co": [[0.64, 9.46, 0.95], [9.94, 0.7, 5.1], [1.09, 9.92, 7.01], [4.44, 7.44, 4.84], [6.08, 7.55, 0.35], [2.91, 9.43, 2.51], [3.23, 8.96, 6.61], [7.47, 2.91, 1.72], [2.48, 9.27, 9.0], [9.32, 5.33, 9.85], [6.18, 5.81, 3.25], [9.0, 9.01, 7.88], [6.86, 9.87, 1.52], [3.42, 1.69, 9.79], [6.94, 4.58, 8.54], [4.98, 8.02, 2.57], [1.08, 7.57, 7.11], [8.47, 8.47, 0.31], [2.41, 7.2, 3.2], [6.38, 1.42, 5.4], [5.84, 1.74, 2.99], [1.02, 1.54, 9.94], [3.61, 6.44, 6.79], [8.14, 0.96, 3.55], [9.02, 8.66, 4.01], [9.57, 2.97, 3.55], [9.12, 4.78, 5.1], [4.18, 6.06, 1.3], [0.77, 2.84, 6.1], [7.86, 6.94, 8.63], [9.25, 1.39, 1.62], [0.57, 5.26, 3.18], [4.82, 2.67, 6.57], [4.91, 4.8, 5.15], [2.11, 3.49, 2.74], [5.63, 9.14, 6.24], [1.42, 5.62, 0.99], [2.37, 7.8, 0.88], [6.86, 7.58, 4.82], [9.15, 3.93, 7.53], [4.78, 5.72, 8.99], [1.61, 9.11, 4.73], [3.59, 1.68, 2.02], [2.97, 2.82, 4.93]], "Fe": [[8.73, 7.19, 6.23], [4.56, 3.89, 2.83], [0.3, 3.44, 1.31], [6.15, 6.41, 6.81], [6.44, 5.12, 0.8], [4.78, 0.52, 8.0], [8.53, 2.35, 5.68], [8.73, 2.98, 9.74], [8.5, 5.06, 2.18], [2.67, 5.29, 4.66], [3.07, 4.24, 7.18], [4.88, 3.24, 8.85], [3.22, 3.95, 0.59], [2.48, 6.33, 8.91], [4.86, 8.03, 8.2], [6.37, 9.57, 3.87], [8.71, 0.55, 9.74], [1.05, 5.32, 6.41], [9.85, 7.19, 1.94], [6.87, 3.92, 6.31], [5.74, 1.48, 0.39], [4.44, 9.48, 0.41], [7.05, 3.62, 3.94], [9.83, 1.56, 7.84], [0.32, 7.5, 9.39], [6.7, 9.44, 8.98], [7.46, 7.64, 2.4], [7.93, 9.82, 5.96], [0.47, 7.01, 4.62]], "Ta": [[1.18, 3.89, 8.82], [7.14, 1.85, 7.94], [3.97, 0.48, 4.68], [2.64, 1.68, 7.41], [1.23, 1.1, 3.01]]}}, "density": {"method": "The volume that VASP's r²SCAN gave after the learned potential's quench.", "known_error": "Against 31 measured amorphous metals it was 3% high on average, and its root-mean-square error in a change was 9%.", "g_per_cm3": 8.67}}